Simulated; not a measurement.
{"formula": "Sr2SiO4", "space_group": "P2_1/c", "property": "point defect", "of": {"defect": "Al on Si's site"}, "method": {"name": "HSE06 supercell at one k-point, with the atoms relaxed from where r²SCAN left them after a search in PBEsol, and corrected for its size, with r²SCAN's changes of energy in a larger supercell of 252 atoms", "program": "VASP 6.6.1, with our DFT code for the band gap and the permittivities, and pydefect 0.10.1 for the correction", "known_error": "Only two deep acceptors' levels were checked, which were 0.06 and 0.13 eV deeper than measured; those tests had no larger supercell and no relaxation in the hybrid."}, "notes": ["Charges from +3 to −1 were calculated, in a supercell of 112 atoms whose images lie 12.1 Å apart. There, at one mean-value k-point, away from Γ, VASP relaxed 36 defect structures with PBEsol, and then, with r²SCAN, the best at each charge that the defect held. A relaxation stops, often at its first step in the second functional, once it is predicted to gain under 4 meV more in the first or 8 meV in the second, and that gain is counted. One that runs out of steps may have up to 50 meV left. The size correction (after Kumagai and Oba) uses a static permittivity of 9.8 to 14.8 by axis.", "Each charge's spin was chosen at a k-point that splits degenerate levels, and in PBEsol unless another came close there, so a higher one may be the true one. This Al has no valence electron left to give once the defect's charge is −1, so at +1 the further holes are on the host's atoms. Only the nearest neighbours are listed, so longer bonds may be left out.", "The remaining notes are on the crystal's structure and ground state.", "The gap in r²SCAN is typically 20 to 30% too narrow, by our tests."], "caution": "Some of these results are doubtful; see the notes after them.", "structure": {"cell": {"a": 5.672, "b": 7.089, "c": 11.007, "beta": 117.84}, "sites": [["Sr", "4e", 0.0296, 0.0004, 0.3026], ["Sr", "4e", 0.3135, 0.1579, 0.0767], ["Si", "4e", 0.3394, 0.7212, 0.0812], ["O", "4e", 0.155, 0.6773, 0.6411], ["O", "4e", 0.2428, 0.6817, 0.4291], ["O", "4e", 0.2908, 0.0042, 0.5699], ["O", "4e", 0.3459, 0.2307, 0.8222]], "relaxed_in": "r²SCAN", "starting_structure": "a calculated one from the Materials Project"}, "values": {"host_band_gap_eV": 6.34, "stable_charges": null, "transition_levels": [{"charges": "+2/+1", "above_valence_band_eV": null, "below_conduction_band_eV": null}, {"charges": "+1/0", "above_valence_band_eV": null, "below_conduction_band_eV": null}, {"charges": "0/-1", "above_valence_band_eV": 1.27, "below_conduction_band_eV": 5.07}], "capture_of_a_carrier": {"charge_before": 0, "captures": "electron", "zero_phonon_line_eV": 5.07, "relaxation_energy_eV": 1.63, "mean_phonon_energy_meV": 59, "huang_rhys_factor": 27.8, "classical_barrier_to_nonradiative_capture_eV": 1.82, "emission_peak_if_radiative_eV": 3.44, "emission_width_at_300_K_eV": 0.81}}, "ground_state": {"method": "r²SCAN", "program": "our DFT code", "energy_above_hull_meV_per_atom": 0, "magnetic_order": "none"}, "notes_on_the_results": {"notes": ["VASP then relaxed the perfect cell and five of the defect's structures in HSE06, on the same lattice. The perfect cell's atoms moved by up to 0.02 Å, which gained 0.04 eV, and the defect's structures were given the same moves beforehand. The valence-band top is the perfect cell's highest level, moved by r²SCAN's step from its k-point to the true top, and the gap of 6.3 eV is HSE06's by our DFT code.", "The study in r²SCAN has these doubts. The closed shell at a charge of +1 came out unstable beside a stable open one, from whose structure it wasn't started. So a lower form or spin of it may have been missed, and its energy and levels aren't settled. The hybrid started only from its structures, so a level beside a charge of +1 isn't settled here either.", "A charge of +3 isn't counted, since its last carriers are probably the band's own, which only so small a cell holds near the defect.", "With r²SCAN, VASP also relaxed the states that are stable or nearly so in a larger supercell, of 252 atoms whose images lie 15.3 Å apart, and corrected them likewise. That changed their energies by +0.01 eV at +2, +0.06 eV at +1, 0.00 eV at 0 and 0.00 eV at −1. HSE06 wasn't run in that cell, and its energies at those charges are given the same changes.", "As the Fermi level rises through the gap, the defect's charge seems to go from +3 to +2, then +1, then 0, then −1. (+3/+2) isn't settled, and came out 0.02 eV above the valence-band top and 6.32 eV below the conduction-band bottom. (+2/+1) isn't settled, and came out 0.54 eV above the valence-band top and 5.80 eV below the conduction-band bottom. (+1/0) isn't settled, and came out 0.62 eV above the valence-band top and 5.72 eV below the conduction-band bottom. (0/−1) lies 1.27 eV above the valence-band top and 5.07 eV below the conduction-band bottom.", "Counting from the valence-band top, the study from r²SCAN's energies, in the same gap, has (+2/0) at 0.50 eV; (0/−1) at 1.37 eV. Not all of that study's levels are settled.", "At a charge of −1, it has 4 O at 1.73 to 1.77 Å, where Si had 4 O at 1.61 to 1.65 Å. At a charge of 0, with one unpaired electron and 89% of the atoms' spin on two O, it has 4 O at 1.73 to 1.81 Å, where Si had 4 O at 1.61 to 1.65 Å. At a charge of +1, it has 5 O at 1.69 to 2.02 Å, where Si had 4 O at 1.61 to 1.65 Å, and lies 0.8 Å off the site, and 2 O atoms have moved 0.9 to 1.0 Å off their sites, and two O have formed a bond of 1.52 Å. At a charge of +2, with one unpaired electron and 90% of the atoms' spin on two O, it has 5 O at 1.70 to 1.96 Å, where Si had 4 O at 1.61 to 1.65 Å, and lies 0.7 Å off the site, and 2 O atoms have moved 1.0 Å off their sites, and two O have formed a bond of 1.51 Å. At a charge of +3, with two unpaired electrons and 89% of the atoms' spin on four O, it has 5 O at 1.72 to 1.92 Å, where Si had 4 O at 1.61 to 1.65 Å, and lies 0.7 Å off the site, and 2 O atoms have moved 1.0 to 1.2 Å off their sites, and two O have formed a bond of 1.51 Å.", "The defect's own relaxation in HSE06 gained 0.08 eV at +3, 0.05 eV at +2, 0.04 eV at +1, 0.03 eV at 0 and 0.01 eV at −1.", "At a charge of 0 the defect can capture an electron from the conduction-band bottom, which frees 5.07 eV. The atoms then move, by 3.9 amu^½ Å in mass-weighted distance, and give 1.63 eV to phonons, so the emission peaks at 3.44 eV. Of that relaxation, 0.40 eV is the correction for the cell's size, mostly for the ions' polarisation beyond it. The motion and its forces are only those within the cell. By the forces that set off that motion, the phonons' mean energy is 59 meV, and so the Huang–Rhys factor is 28. That makes the band 0.73 eV wide at half its height in the cold, and 0.81 eV at 300 K. The two states' parabolas cross 1.8 eV up, which is the classical barrier to capture without light. Any error in HSE06's gap passes into these energies. Stiff modes rule the phonons' mean energy, so the Huang–Rhys factor is a lower bound. In our one test, HSE06 put the emission of C in GaN 0.6 eV too low.", "That near the valence-band top, and at so high a charge, (+3/+2) may not lie in the gap at all, given the error of the correction for the cell's size.", "HSE06 often makes so wide a gap too narrow, by a few tenths of an eV or, in the widest, by over 2 eV, so levels may lie further from one edge or both than is given, and one just inside the true gap may be missed."]}, "run_times": {"this_property": ["Our DFT code, r²SCAN single point (28 atoms, 24 k-points): 17 s on 4 vCPUs (AMD EPYC).", "Our DFT code, HSE06 single point with band energies (28 atoms, 18 k-points, bands at 6 k-points): 2.5 min on 16 vCPUs (AMD EPYC).", "Our DFT code, r²SCAN single point with band energies (28 atoms, 48 k-points, bands at 4 k-points): 12 s on 16 vCPUs (AMD EPYC).", "Our DFT code, r²SCAN DFPT Γ-point phonons, permittivity and Born charges with their ground state (28 atoms, 24 k-points, further k-points of its own for the field's response): 69 s on 16 vCPUs (AMD EPYC).", "pydefect, finite-size charge corrections, 45 runs: 2 to 4 s each on 4 vCPUs, summing to 1.9 min.", "Its runs, timed or not, include those on the perfect crystal, and the semilocal search for the defect's structures."]}}